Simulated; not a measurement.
{"material": "amorphous Al₀.₇Nb₀.₃O₁.₈ on GaN", "family": "amorphous insulators on GaN and silicon carbide", "design": {"channel": "GaN", "host": "Al", "guest": "Nb", "share": 0.3, "nitrogen": 0}, "what": "one cell of amorphous Al₀.₇Nb₀.₃O₁.₈", "formula": "Al28Nb12O72", "method": "Quenched from the melt with the learned potential PET-MAD, which also gave the vibrations, and relaxed with its cell in r²SCAN (our DFT code). The gap with vibrations is from one snapshot, so its difference from the gap at rest is noisy. A gap is at Γ. It passes over one filled level for every 20 anions, and up to as many empty ones that are spread over fewer than ten atoms. Our DFT code is version 0.2.0, and VASP is version 6.6.1, in our patched build r10. PET-MAD gives forces in two ways, as the gradient of its energy and by a quicker direct prediction, which needn't agree with it. This cell was quenched with the gradient, and the glasses in the method's own check against measurements with the direct forces. The optical permittivity is from r²SCAN in VASP.", "check_against_measurements": {"summary": "Barriers for holes were compared with 18 photoemission values from three groups, mostly of simple oxides on GaN. A change of insulator within one group's values was 0.63 eV off, against 1.03 eV for predicting no change, but among the metal oxides alone it was hardly better than predicting no change. Barriers for electrons failed the same check (1.6 eV off, no better than no change), and oxynitrides, the interface's own dipole and the other properties are unchecked.", "properties": {"barrier for holes": {"bar": "missed, with an error in a change of 0.63 eV, where 0.5 was allowed and predicting no change gives 1.03", "least_change_taken_as_resolved": "0.65 eV"}}, "failed": {"barrier for electrons": "an error in a change of 1.63 eV, against a bar of 0.50 and 1.60 for predicting no change"}}, "known_limit": "Against 12 measured cases on GaN and SiC, ten of this method's conduction edges were within about 0.8 eV, as often high as low. MgO's was about 3 eV too low, and that of an oxide of Al and Ti 1.5 eV too high. So a change in the barrier for electrons between insulators was no better than predicting none.", "caveats": ["By our own rule, a cell is partly crystallised if its cations' strongest Bragg peak is over half a perfect crystal's. Glassy ones have 0.15 to 0.4 of it, and some lie between.", "The hybrid's gaps of these glasses can miss those of real films by about 2 eV either way. Silica's is 9.9 eV against a measured 8.9 (Afanas'ev and Stesmans, 2000), and MgO's barriers on GaN are 2.3 eV for holes and 0.1 for electrons, against a measured 1.2 and 2.8 (Supardan and colleagues, 2019)."], "quench_ps": 14.1, "partly_crystallised": false, "density_g_cm3": 3.279, "optical_permittivity_zz": 3.046, "gap_ev": {"r2scan": 3.889, "hse06": 5.041, "dielectric_dependent_pbe0": 6.584, "dielectric_dependent_pbe0_with_vibrations": 6.201}, "cations": {"Al": {"anions_around": 4.357, "median_bond_angstrom": 1.79}, "Nb": {"anions_around": 5.25, "median_bond_angstrom": 1.917}}, "largest_force_left_ev_angstrom": 0.024, "structure_from_learned_potential": {"lattice_angstrom": [[11.572, 0.0, 0.0], [0.0, 11.572, 0.0], [0.0, 0.0, 11.572]], "sites_fractional": [["O", 0.5583, 0.3134, 0.6589], ["O", 0.7468, 0.2868, 0.4022], ["O", 0.4664, 0.0786, 0.8784], ["Al", 0.1109, 0.9457, 0.6143], ["O", 0.877, 0.5657, 0.9662], ["Nb", 0.6351, 0.9973, 0.136], ["Al", 0.4907, 0.4075, 0.8726], ["O", 0.7486, 0.976, 0.5398], ["Nb", 0.7811, 0.334, 0.2372], ["O", 0.3342, 0.7363, 0.3878], ["O", 0.2573, 0.3536, 0.617], ["O", 0.2968, 0.5089, 0.3742], ["O", 0.3193, 0.8768, 0.7551], ["O", 0.5185, 0.7339, 0.8119], ["O", 0.0189, 0.3521, 0.9952], ["Nb", 0.8074, 0.6389, 0.6532], ["Al", 0.4473, 0.0594, 0.5915], ["Nb", 0.4914, 0.8877, 0.8413], ["O", 0.1119, 0.9496, 0.7693], ["Nb", 0.2497, 0.2408, 0.279], ["O", 0.1927, 0.3161, 0.1535], ["Al", 0.4048, 0.3358, 0.6803], ["Al", 0.6021, 0.1456, 0.8987], ["Al", 0.5899, 0.715, 0.235], ["O", 0.152, 0.9078, 0.3687], ["O", 0.9775, 0.9146, 0.5723], ["O", 0.8209, 0.8942, 0.3501], ["O", 0.2414, 0.6842, 0.7961], ["Al", 0.4733, 0.7621, 0.4595], ["O", 0.8162, 0.9786, 0.1158], ["O", 0.2347, 0.0805, 0.2839], ["O", 0.0871, 0.6804, 0.375], ["Al", 0.8388, 0.8438, 0.1942], ["O", 0.8168, 0.3564, 0.8126], ["O", 0.8227, 0.4499, 0.1378], ["O", 0.3583, 0.8449, 0.9614], ["Nb", 0.2109, 0.4735, 0.5024], ["O", 0.5688, 0.8679, 0.4274], ["Al", 0.1298, 0.427, 0.0752], ["O", 0.0547, 0.4774, 0.4634], ["O", 0.6548, 0.6061, 0.6636], ["Al", 0.2907, 0.7381, 0.6592], ["O", 0.8704, 0.6487, 0.255], ["O", 0.6776, 0.8312, 0.197], ["O", 0.5238, 0.3592, 0.4421], ["Nb", 0.995, 0.5653, 0.3152], ["Al", 0.91, 0.0951, 0.0908], ["Al", 0.5111, 0.6246, 0.7066], ["Al", 0.3869, 0.8385, 0.1145], ["O", 0.0374, 0.507, 0.7957], ["O", 0.6049, 0.9112, 0.9425], ["O", 0.6586, 0.6047, 0.1514], ["Nb", 0.0912, 0.0933, 0.8632], ["O", 0.3684, 0.164, 0.6743], ["Al", 0.8089, 0.6041, 0.1144], ["Al", 0.6636, 0.0437, 0.6435], ["O", 0.135, 0.9436, 0.9826], ["O", 0.3763, 0.3142, 0.8345], ["O", 0.6506, 0.0583, 0.2831], ["O", 0.0689, 0.7272, 0.913], ["O", 0.2459, 0.849, 0.1608], ["O", 0.4485, 0.4897, 0.224], ["O", 0.8483, 0.2135, 0.1653], ["O", 0.444, 0.714, 0.1788], ["Al", 0.1446, 0.5934, 0.8679], ["Al", 0.3549, 0.1658, 0.8303], ["O", 0.6028, 0.2989, 0.8766], ["O", 0.4808, 0.9526, 0.1412], ["O", 0.8918, 0.4211, 0.3471], ["O", 0.5351, 0.6523, 0.3672], ["O", 0.9549, 0.1149, 0.9446], ["Nb", 0.932, 0.4309, 0.8899], ["O", 0.4044, 0.2518, 0.2655], ["Al", 0.8615, 0.88, 0.4962], ["O", 0.0002, 0.2676, 0.545], ["Nb", 0.8778, 0.3566, 0.5085], ["O", 0.097, 0.1859, 0.7327], ["O", 0.5363, 0.9639, 0.687], ["Nb", 0.2074, 0.8432, 0.8796], ["O", 0.5801, 0.1244, 0.5391], ["O", 0.6189, 0.3619, 0.2003], ["O", 0.1982, 0.8247, 0.5716], ["O", 0.8449, 0.7486, 0.0592], ["Al", 0.1482, 0.224, 0.5843], ["O", 0.1966, 0.2805, 0.427], ["O", 0.1622, 0.0746, 0.543], ["Al", 0.4969, 0.3653, 0.2995], ["O", 0.07, 0.512, 0.1895], ["Al", 0.6204, 0.2746, 0.5174], ["O", 0.2331, 0.1394, 0.9161], ["O", 0.6492, 0.1244, 0.0386], ["O", 0.7594, 0.2868, 0.6046], ["O", 0.0436, 0.0767, 0.1605], ["O", 0.8587, 0.7135, 0.7873], ["Al", 0.5609, 0.492, 0.1205], ["Al", 0.9154, 0.7146, 0.9295], ["Al", 0.6901, 0.2875, 0.746], ["Al", 0.3952, 0.6143, 0.3007], ["O", 0.8666, 0.4967, 0.5963], ["Al", 0.1925, 0.7725, 0.4269], ["O", 0.4344, 0.7108, 0.602], ["O", 0.8223, 0.7356, 0.5326], ["O", 0.6913, 0.1284, 0.7687], ["O", 0.2316, 0.6044, 0.5855], ["O", 0.1964, 0.5174, 0.9815], ["Nb", 0.1186, 0.9384, 0.1992], ["Al", 0.68, 0.9581, 0.3948], ["O", 0.4527, 0.4893, 0.7408], ["O", 0.5179, 0.4955, 0.9833], ["Al", 0.2435, 0.0179, 0.4248], ["O", 0.3733, 0.9912, 0.4847], ["O", 0.9971, 0.8437, 0.1968]]}, "structure_after_r2scan": {"lattice_angstrom": [[11.721, -0.303, 0.158], [-0.303, 11.701, -0.104], [0.158, -0.104, 11.17]], "sites_fractional": [["O", 0.5728, 0.3216, 0.6505], ["O", 0.7276, 0.3028, 0.4008], ["O", 0.4726, 0.0941, 0.8907], ["Al", 0.1245, 0.9399, 0.6124], ["O", 0.8944, 0.5739, 0.9823], ["Nb", 0.6333, 0.0011, 0.1461], ["Al", 0.4786, 0.4103, 0.8622], ["O", 0.7683, 0.9805, 0.5663], ["Nb", 0.7663, 0.3249, 0.2256], ["O", 0.3254, 0.7305, 0.3935], ["O", 0.2582, 0.3206, 0.5793], ["O", 0.283, 0.5078, 0.3714], ["O", 0.3308, 0.9307, 0.782], ["O", 0.5272, 0.7614, 0.8187], ["O", 0.0107, 0.3541, 0.9679], ["Nb", 0.8105, 0.643, 0.6487], ["Al", 0.48, 0.0172, 0.5702], ["Nb", 0.4976, 0.9085, 0.8586], ["O", 0.1167, 0.9501, 0.7737], ["Nb", 0.2107, 0.2154, 0.2426], ["O", 0.1788, 0.3001, 0.1123], ["Al", 0.4184, 0.2914, 0.6231], ["Al", 0.602, 0.17, 0.9204], ["Al", 0.585, 0.7146, 0.2243], ["O", 0.1522, 0.903, 0.3722], ["O", 0.992, 0.9415, 0.5659], ["O", 0.8143, 0.9016, 0.3606], ["O", 0.246, 0.7084, 0.7979], ["Al", 0.4576, 0.7946, 0.4634], ["O", 0.8175, 0.9903, 0.1232], ["O", 0.2576, 0.0589, 0.2671], ["O", 0.0841, 0.6701, 0.3702], ["Al", 0.8317, 0.8578, 0.1974], ["O", 0.8061, 0.392, 0.8018], ["O", 0.7931, 0.4415, 0.1223], ["O", 0.3652, 0.8475, 0.9759], ["Nb", 0.1987, 0.451, 0.4952], ["O", 0.5677, 0.9, 0.4769], ["Al", 0.1262, 0.4209, 0.0529], ["O", 0.0431, 0.4664, 0.4622], ["O", 0.6573, 0.6464, 0.6453], ["Al", 0.2792, 0.7064, 0.6439], ["O", 0.8695, 0.624, 0.2581], ["O", 0.6734, 0.8353, 0.199], ["O", 0.4845, 0.3018, 0.4591], ["Nb", 0.9945, 0.5501, 0.3089], ["Al", 0.9274, 0.0987, 0.1077], ["Al", 0.518, 0.6517, 0.7101], ["Al", 0.3835, 0.8296, 0.1316], ["O", 0.0334, 0.533, 0.7814], ["O", 0.6099, 0.9353, 0.9646], ["O", 0.6495, 0.5992, 0.1459], ["Nb", 0.0965, 0.0999, 0.8511], ["O", 0.4023, 0.1351, 0.6454], ["Al", 0.8018, 0.6011, 0.1176], ["Al", 0.6822, 0.0564, 0.6643], ["O", 0.1534, 0.9524, 0.0072], ["O", 0.3854, 0.3062, 0.7856], ["O", 0.6592, 0.0609, 0.2991], ["O", 0.0705, 0.7415, 0.9196], ["O", 0.2399, 0.8276, 0.1724], ["O", 0.465, 0.4893, 0.2649], ["O", 0.8592, 0.2171, 0.1676], ["O", 0.4392, 0.701, 0.1742], ["Al", 0.1406, 0.6142, 0.8653], ["Al", 0.3709, 0.1563, 0.8052], ["O", 0.5991, 0.3155, 0.8807], ["O", 0.4807, 0.9428, 0.1704], ["O", 0.8905, 0.4021, 0.3298], ["O", 0.5299, 0.6889, 0.3719], ["O", 0.9728, 0.1087, 0.9565], ["Nb", 0.9313, 0.4497, 0.8796], ["O", 0.3607, 0.2644, 0.2513], ["Al", 0.8728, 0.8905, 0.5039], ["O", 0.9909, 0.2601, 0.5347], ["Nb", 0.8763, 0.3533, 0.5016], ["O", 0.0862, 0.1816, 0.7155], ["O", 0.5551, 0.9701, 0.7025], ["Nb", 0.2234, 0.8614, 0.8878], ["O", 0.6079, 0.1104, 0.5342], ["O", 0.5989, 0.3444, 0.2107], ["O", 0.1891, 0.8048, 0.5785], ["O", 0.8389, 0.7517, 0.0698], ["Al", 0.133, 0.2079, 0.5589], ["O", 0.1579, 0.2648, 0.391], ["O", 0.1873, 0.0688, 0.5367], ["Al", 0.4733, 0.3456, 0.3108], ["O", 0.0694, 0.4967, 0.1789], ["Al", 0.6253, 0.262, 0.5143], ["O", 0.242, 0.1424, 0.8909], ["O", 0.6426, 0.142, 0.0653], ["O", 0.7678, 0.2703, 0.6039], ["O", 0.0611, 0.0914, 0.1858], ["O", 0.8566, 0.7064, 0.7956], ["Al", 0.5516, 0.475, 0.1318], ["Al", 0.9196, 0.722, 0.9385], ["Al", 0.6901, 0.3006, 0.7482], ["Al", 0.3963, 0.6156, 0.3125], ["O", 0.8498, 0.4963, 0.5813], ["Al", 0.1848, 0.7687, 0.4199], ["O", 0.426, 0.7219, 0.607], ["O", 0.8597, 0.7424, 0.5356], ["O", 0.6971, 0.1476, 0.7894], ["O", 0.2265, 0.5688, 0.6018], ["O", 0.1891, 0.5235, 0.9649], ["Nb", 0.1271, 0.9358, 0.1925], ["Al", 0.6889, 0.9764, 0.4234], ["O", 0.4769, 0.5204, 0.7599], ["O", 0.4735, 0.4547, 0.0094], ["Al", 0.2607, 0.0062, 0.4138], ["O", 0.3725, 0.9453, 0.4821], ["O", 0.9898, 0.8614, 0.1997]]}, "run_times": ["r²SCAN and HSE06 on the channel's crystal in our DFT code (4 atoms): 11 s on 16 vCPUs (Intel Xeon).", "melt and quench of the insulator on the channel with PET-MAD, 10 runs (289 atoms): 715 to 1,862 s each on 16 vCPUs (AMD EPYC, Intel Xeon).", "r²SCAN relaxation of the stack in our DFT code, 10 runs (379 atoms): 318 to 769 s each on 16 vCPUs (AMD EPYC, Intel Xeon).", "melt, quench and vibrations of the glass with PET-MAD, on its energy's gradient, 6 runs (112 atoms): 5,863 to 6,122 s each on 4 vCPUs (AMD EPYC).", "r²SCAN relaxation of the glass in our DFT code, 6 runs (112 atoms): 132 to 457 s each on 16 vCPUs (AMD EPYC).", "levels of the glass in our DFT code, once with HSE06 and twice with dielectric-dependent PBE0, 6 runs (112 atoms): 163 to 801 s each on 16 vCPUs (AMD EPYC, Intel Xeon)."]}